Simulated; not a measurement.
{"formula": "Ra2Mg(BO3)2", "space_group": "R-3m", "property": "band gap", "method": {"name": "HSE06, without phonons or spin–orbit coupling, but for the values that name the coupling", "program": "dft"}, "notes": ["The change that spin–orbit coupling makes to the gap is from HSE06 made self-consistent with it.", "The remaining notes are on the crystal's structure and ground state.", "Nearly all the compounds of Ra from which the hull is built are copies of like elements' compounds, so a missing competing phase is likelier than usual."], "structure": {"cell": {"a": 5.435, "c": 17.055}, "sites": [["Ra", "6c", 0, 0, 0.2244], ["Mg", "3a", 0, 0, 0], ["B", "6c", 0, 0, 0.4071], ["O", "18h", 0.1476, 0.8524, 0.5937]], "relaxed_in": "r²SCAN", "starting_structure": "a calculated one, made by putting other elements into a structure from the Materials Project or the Crystallography Open Database, with its cell estimated from like compounds, by learned potentials and a fit to DFT's volumes"}, "values": {"band_gap_eV": 6.07, "gap_type": "direct", "valence_top_at": "Γ", "conduction_bottom_at": "Γ", "least_direct_gap_eV": 6.07, "band_gap_with_spin_orbit_eV": 6.08, "least_direct_gap_with_spin_orbit_eV": 6.08}, "ground_state": {"method": "r²SCAN", "program": "dft", "energy_above_hull_meV_per_atom": 0, "band_gap_eV": 5.12, "band_gap_with_spin_orbit_eV": 5.13, "magnetic_order": "none"}, "notes_on_the_results": {"on_the_method": {"known_error": "In our tests on 19 crystals other than halides to which it gave over 6 eV, HSE06 missed the measured gap, mostly an edge of absorption, by 0.65 eV on average, and was usually too narrow."}}, "run_times": {"this_property": ["HSE06 single point with band energies (11 atoms, 50 k-points, bands at 2 k-points): 17 s on 16 vCPUs (Intel Xeon).", "HSE06 single point (11 atoms, 25 k-points): 7 s on 16 vCPUs (Intel Xeon).", "HSE06+SOC single point (11 atoms, 25 k-points): 3.2 min on 16 vCPUs (Intel Xeon).", "Together these used 58 vCPU-minutes."]}}